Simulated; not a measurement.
{"formula": "Au3Sn4", "space_group": "C2/m", "property": "Bader charges", "method": {"name": "r²SCAN, with Bader's analysis of the density", "program": "our DFT code", "known_error": "In our tests on over 100 crystals, our DFT code's and VASP's mean charges of an element differed by 0.01 e in the median, and by about 0.3 e at most, in perchlorates, where our DFT code's match a calculation with all the electrons."}, "notes": ["Sites are numbered by element in the order of the structure's list, and are given only where an element's atoms differ by 0.05 e or more.", "A Bader charge is not an oxidation state: in a salt it's usually smaller, and in an alloy it also counts how the atoms share the space.", "Our own script averages the atoms' charges, and gives any maximum of the density on a bond between two like atoms of a non-metal or metalloid to those atoms.", "Electrons between the atoms, as in an electride, count as an atom's unless the density has a maximum there.", "The values leave out spin–orbit coupling."], "structure": {"cell": {"a": 7.883, "b": 4.553, "c": 9.738, "beta": 106.13}, "sites": [["Au", "2a", 0, 0, 0], ["Au", "4i", 0.0986, 0, 0.301], ["Sn", "4i", 0.2031, 0, 0.6064], ["Sn", "4i", 0.3783, 0, 0.1345]], "relaxed_in": "r²SCAN", "starting_structure": "a calculated one from the Alexandria database"}, "values": {"mean_charges_e": {"Au": -0.8, "Sn": 0.6}, "charges_of_unlike_sites_e": {"Au1": -0.7, "Au2": -0.85}, "mean_basin_volumes_Å3": {"Au": 24.6, "Sn": 23.5}}, "ground_state": {"method": "r²SCAN", "program": "our DFT code", "energy_above_hull_meV_per_atom": 23, "magnetic_order": "none"}, "notes_on_the_results": {"notes": ["The remaining notes are on the crystal's structure and ground state.", "The crystal's structure is within 0.1 Å of space group R-3m."]}, "run_times": {"this_property": ["Our DFT code, r²SCAN single point with Bader charges (7 atoms, 540 k-points): 11 s on 16 vCPUs (AMD EPYC)."]}}